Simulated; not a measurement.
{"formula": "Zr5Co2Au", "space_group": "I4/mcm", "property": "magnetic ground state among collinear orders", "method": {"name": "r²SCAN", "program": "dft", "known_error": "On metals of V to Ni other than oxides and halides in our tests, it told rightly whether a magnet has a net moment or is an antiferromagnet in 82 of 96, made strong magnets' net moments 14% too large on average, and gave moments to 13 of 22 that have no magnetic order. Its competing phases and elements may have used any of our builds. Put on one zero, their energies agreed within 0.13 meV per atom in nine of ten, but about one magnetic run in fifty ended in another state."}, "notes": ["The moments are spins alone, and a site's is that within a sphere whose radius is about 0.4 of its atom's shortest bond.", "The values with spin–orbit coupling rest on a further run, with no atom moved and the spins started along c. All the others leave it out.", "r²SCAN puts the magnetic metals Cr, Fe and Co too low in energy beside many of their compounds, so one that has been made can seem unstable, most of all where that element is among its competing phases.", "Plain r²SCAN's moments in the antiferromagnetic metals that we tested were about right where the measured ones are large, but 1 to 2 μB too high where those are about 2 μB or less. Plain r²SCAN also gives moments, small or large, to many metals that have no magnetic order."], "caution": "Some of these results are doubtful; see the notes after them.", "structure": {"cell": {"a": 7.278, "c": 11.464}, "sites": [["Zr", "4c", 0, 0, 0], ["Zr", "16l", 0.1552, 0.6552, 0.1397], ["Co", "8h", 0.3701, 0.8701, 0], ["Au", "4a", 0, 0, 0.25]], "relaxed_in": "r²SCAN", "starting_structure": "a calculated one from the Alexandria database"}, "values": {"magnetic_order": "antiferromagnetic", "kind_of_order_is_decided_in_this_method": false, "net_moment_μB_per_formula_unit": 0.0, "site_moments_μB": {"Co": [0.67, -0.67]}, "with_spin_orbit": {"sizes_of_spin_moments_μB": {"Co": 0.61}}, "without_it_on_the_same_k_points": {"sizes_of_spin_moments_μB": {"Co": 0.65}}, "list_of_orders": [{"order": "the ground state's order (spins opposed in all of the Co–Co pairs at 4.03 Å)", "energy_meV_per_magnetic_atom": -1.4}, {"order": "no moments", "energy_meV_per_magnetic_atom": 0}]}, "ground_state": {"method": "r²SCAN", "program": "dft", "energy_above_hull_meV_per_atom": 68}, "notes_on_the_results": {"notes": ["By their coarse meshes of k-points, the list's energies can be several meV off.", "The magnetic order is undecided, since the lowest states are too close to rank with confidence. The values are for one of them. Spins are parallel out to 2.67 Å, and opposed in all of the Co–Co pairs at 4.04 Å and in none at 5.71 Å. The spins form (100) layers 1.9 Å apart, two up and two down. DFT often gives a metal weak moments that the real one lacks, so this one's may not be real.", "This is the lowest state found from ten collinear starts. The list's distances and energies, per Co, are from rougher runs with fewer k-points, on the structure relaxed from parallel spins. With the two compared states relaxed and with the full k-points, this state lies 3.7 meV per Co below the state without moments."]}}